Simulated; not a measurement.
{"formula": "CuAuZn2", "space_group": "Fm-3m", "property": "phonon-limited electrical resistivity", "method": {"name": "An attempt at harmonic phonons and their coupling to the electrons by linear response in PBEsol, with spin–orbit coupling", "program": "dft", "known_error": "In our tests on 16 heavy metals it gave 0.6 to 1.3 times the measured resistivities, and typically 0.85 times."}, "notes": ["The second relaxation has no spin–orbit coupling.", "It's in PBEsol since we don't run r²SCAN's linear response with spin–orbit coupling.", "The remaining notes are on the crystal's structure and ground state.", "A real form can lie above another if it is made at high pressure or temperature. DFT can also misrank two forms, as r²SCAN puts rutile above anatase, and hcp Co above bcc."], "values": {"resistivity_300K_microohm_cm": null}, "structure": {"cell": {"a": 6.094}, "sites": [["Cu", "4a", 0, 0, 0], ["Au", "4b", 0.5, 0.5, 0.5], ["Zn", "8c", 0.25, 0.25, 0.25]], "relaxed_in": "r²SCAN", "starting_structure": "a measured one from the Crystallography Open Database"}, "ground_state": {"method": "r²SCAN", "program": "dft", "energy_above_hull_meV_per_atom": 15, "magnetic_order": "none"}, "notes_on_the_results": {"notes": ["No value is given. In PBEsol it has an imaginary harmonic phonon, of 3.6i meV at q = (0.67, 0.67, 0) in the reciprocal axes of the cell that is given. The crystal may distort, or be held by its atoms' own motion, or the functional may be wrong. A mode this small can also come from too few k-points. In that phonon, Zn has 47% of the atoms' mean square displacement, Au 27% and Cu 26%. Of the mean square motion between Zn and its nearest neighbours (Cu and Au), nearly all is across the bonds. For the linear response, the crystal was first relaxed again in PBEsol, where its volume is 1.5% smaller.", "The remaining notes are on the crystal's structure and ground state.", "The crystal lies 15 meV per atom above another structure of this formula, one from Alexandria in space group I-4m2."]}, "run_times": {"this_property": ["PBEsol single point (4 atoms, 6×6×6 k-mesh): 2 s on 4 vCPUs (AMD EPYC).", "PBEsol relaxation, 2 runs (4 atoms, 5 steps): 4 s (9×9×9 k-mesh) and 7 s (16×16×16 k-mesh) on 4 vCPUs (AMD EPYC).", "PBEsol+SOC DFPT electron–phonon coupling with its ground state, Boltzmann resistivity and Eliashberg equations, stopped early after an imaginary phonon (4 atoms, 9×9×9 k-mesh, 3×3×3 q-mesh): 82 s on 60 vCPUs (Intel Xeon).", "Together these used 83 vCPU-minutes."]}}